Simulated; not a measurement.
{"formula": "Ba3ScP3", "space_group": "P2_1/c", "property": "band gap", "method": {"name": "HSE06, without phonons or spin–orbit coupling, but for the values that name the coupling", "program": "dft", "known_error": "In our tests on 150 semiconductors to which it gave 1 to 4 eV, HSE06 missed the measured gap by 0.3 eV on average, and was up to about 1 eV too narrow in ionic ones."}, "notes": ["HSE06's band edges were sought on its k-mesh, at points where the ground state's bands lie at or near their edges, and where its own levels pointed to a narrower gap. So a place that symmetry doesn't fix is usually taken from those bands, and is only rough.", "Coordinates of k are in the reciprocal axes of the conventional cell."], "caution": "The crystal's structure or ground state is in some doubt; see the notes after the results.", "values": {"band_gap_eV": 1.99, "gap_type": "indirect", "valence_top_at": "zone-boundary point k = (0.5, 0.5, 0)", "conduction_bottom_at": "zone-boundary point k = (0, 0.5, 0)", "least_direct_gap_eV": 2.07, "least_direct_gap_at": "near k = (0.33, 0.45, 0.08)", "band_gap_with_spin_orbit_eV": 1.99}, "structure": {"cell": {"a": 9.136, "b": 7.93, "c": 12.71, "beta": 95.85}, "sites": [["Ba", "4e", 0.0782, 0.1589, 0.1318], ["Ba", "4e", 0.3235, 0.7264, 0.7903], ["Ba", "4e", 0.3957, 0.2296, 0.9228], ["Sc", "4e", 0.1653, 0.5869, 0.0518], ["P", "4e", 0.0872, 0.0567, 0.3741], ["P", "4e", 0.2574, 0.6181, 0.5161], ["P", "4e", 0.3654, 0.0769, 0.6613]], "relaxed_in": "r²SCAN+rVV10", "starting_structure": "a calculated one from the Alexandria database"}, "ground_state": {"method": "r²SCAN+rVV10", "program": "dft", "energy_above_hull_meV_per_atom": 5, "band_gap_eV": 1.53, "magnetic_order": "none"}, "notes_on_the_results": {"notes": ["Spin–orbit coupling doesn't change the gap in r²SCAN on this structure, and so is taken not to change HSE06's.", "The remaining notes are on the crystal's structure and ground state.", "The crystal lies 5 meV per atom above another structure of this formula, one built by analogy with a form of Ba₃InAs₃, in space group Pnma."]}, "run_times": {"this_property": ["HSE06 single point with band energies (28 atoms, 8 k-points, bands at 5 k-points): 49 s on 32 vCPUs (AMD EPYC).", "r²SCAN single point (28 atoms, 12 k-points): 27 s on 4 vCPUs (AMD EPYC).", "r²SCAN single point (28 atoms, 48 k-points): 27 s on 16 vCPUs (AMD EPYC).", "r²SCAN single point with band energies, 4 runs (28 atoms, 12 k-points): from 15 s (bands at 15 k-points) to 27 s (bands at 43 k-points) on 16 vCPUs (AMD EPYC), summing to 89 s.", "r²SCAN+SOC single point with band energies (28 atoms, 12 k-points, with a search for the band edges over many further k-points): 48 s on 16 vCPUs (AMD EPYC).", "Together these used 72 vCPU-minutes.", "Of these, the runs added for a study of the band edges with spin–orbit coupling (methods run: r²SCAN, r²SCAN+SOC) used 46 vCPU-minutes.", "A calculation may also rest on runs that weren't added for it."]}}